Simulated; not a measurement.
{"formula": "Rb4CeNp3S8", "space_group": "R-3m", "property": "magnetic ground state among collinear orders", "method": {"name": "r²SCAN+rVV10", "program": "dft", "known_error": "On compounds of Ce, Yb and the actinides in our tests, it told rightly whether a magnet has a net moment or is an antiferromagnet in 29 of 41, and gave moments to 30 of 43 that have no magnetic order."}, "notes": ["The moments are spins alone, and a site's is that within a sphere whose radius is about 0.4 of its atom's shortest bond.", "A label such as S1 counts that element's sites, in the structure's order.", "The values leave out spin–orbit coupling.", "r²SCAN leaves the 4f electron of trivalent Ce at the Fermi level, which can make an insulator a metal. A partly filled 4f shell has several states in r²SCAN, and a calculation can end in one that is up to 0.1 eV per atom above the lowest.", "A partly filled 5f shell has several states in r²SCAN, and a calculation can end in one that is up to 0.1 eV per atom above the lowest, with another gap and another ranking of the magnetic orders.", "The moments on neptunium are the spins alone, without the orbital moment, which opposes the spin and is usually as large or larger. The real moments on neptunium, and their order, may be quite different, or they may vanish.", "r²SCAN puts the filled 5f levels of neptunium too high and the empty ones too low, so the real gap may be much wider than r²SCAN's.", "The moment on Ce is the spin alone, without the orbital moment, which opposes the spin and is usually larger."], "caution": "Some of these results are doubtful; see the notes after them.", "values": {"magnetic_order": "ferromagnetic", "kind_of_order_is_decided_in_this_method": false, "net_moment_μB_per_formula_unit": 13.0, "magnetisation_T": 0.33, "site_moments_μB": {"Ce": 1.03, "Np": 3.66, "S1": -0.05}, "with_spin_orbit": null, "without_it_on_the_same_k_points": null, "list_of_orders": [{"order": "spins opposed in none of the Np–Np pairs at 4.19 Å, none of the Ce–Np pairs at 4.19 Å and half at 7.96 Å", "energy_meV_per_magnetic_atom": -3.2}, {"order": "parallel spins", "energy_meV_per_magnetic_atom": 0}, {"order": "spins opposed in none of the Np–Np pairs at 4.19 Å, none of the Ce–Np pairs at 4.19 Å and all at 7.96 Å", "energy_meV_per_magnetic_atom": 0.0}, {"order": "Ce opposed to Np (spins opposed in none of the Np–Np pairs at 4.19 Å, all of the Ce–Np pairs at 4.19 Å and all at 7.96 Å)", "energy_meV_per_magnetic_atom": 3.4}]}, "structure": {"cell": {"a": 8.382, "c": 22.771}, "sites": [["Rb", "3a", 0, 0, 0], ["Rb", "9e", 0.5, 0, 0], ["Ce", "3b", 0, 0, 0.5], ["Np", "9d", 0.5, 0, 0.5], ["S", "6c", 0, 0, 0.2319], ["S", "18h", 0.1651, 0.8349, 0.1007]], "relaxed_in": "r²SCAN+rVV10", "starting_structure": "a calculated one from the Alexandria database"}, "ground_state": {"method": "r²SCAN+rVV10", "program": "dft", "energy_above_hull_meV_per_atom": 0}, "notes_on_the_results": {"notes": ["By their coarse meshes of k-points, the list's energies can be several meV off.", "The magnetic order is undecided, since the lowest states are too close to rank with confidence. One of them has opposed spins and no net moment, and the values are for another.", "This is the lowest state found from 13 collinear starts. The list's distances and energies, per Ce or Np atom, are from rougher runs with fewer k-points, on the structure relaxed from parallel spins. With the full k-points, and relaxed only where that promised a gain, the best other state lies 0.1 meV per Ce or Np atom higher. The gap depends on the order: in r²SCAN+rVV10 and on the same k-points, another state, with opposed spins and no net moment, has a gap that is 0.08 eV wider. The list leaves out further states, from +4.2 up."]}}